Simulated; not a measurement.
{"material": "BaMg4Ge3", "space_group": "P4/mmm (123)", "method": "Plane-wave PAW DFT in our DFT code, on a perfect, fully ordered crystal, which may really be disordered, or stable only at another pressure or temperature. The main method, r²SCAN, relaxed it at 0 K within its space group, and searched its primitive cell for a lower electronic or magnetic state. Its Fermi surface is in r²SCAN, PBEsol, LAK (the meta-GGA of Lebeda, Aschebrock and Kümmel), HSE06 and r²SCAN with spin–orbit coupling, all from that structure and any moments, with no further search. Spin–orbit coupling is left out unless it's named. The interpolated bands were cut into sheets at a row of energies, for a thermal mean at 295 K, and Chambers's formula was summed over the electrons' semiclassical orbits on them, without magnetic breakdown. Except in any section on phonons, the scattering isn't calculated. Every state is assumed to have either the same mean free path λ or the same relaxation time, whose size then cancels from the weak-field Hall coefficient.", "definitions": "The Hall tensor R is that of E = (R B) × J, and is negative for electrons. Its mean is a third of its trace. The Hall density is 1/|eR|, from that mean, and counts the carriers only for a single round pocket. ρλ is the resistivity times an equal path, and its mean is that of the mean conductivity. The Hall mobility is the size of the mean R over the mean resistivity, so in an anisotropic metal it mixes directions. It's left out where the anisotropy is extreme, or puts it above the mobility for every choice of axes. The ballistic conductance is per area of the named plane. x lies along a, y in the plane of a and b, and z at right angles to both.", "tests": "Our tests, as shares of a Hall tensor's largest component (or of 0.5e-10 m³/C, if that is more), for assumed scattering: in the main method, finer meshes and sheets moved about 4,000 metals' tensors at 0 K by a median 0.3%, about one in 100 by over 10%, and the worst by 56%. Our own sum over the triangles stands in for the orbits where the usual sheets failed, where ρλ differs over tenfold between directions, or where the tensors at 0 and 295 K lie very far apart. In PBEsol, VASP with BoltzTraP2 repeated 131 cells of up to 8 atoms within a median 2.5% for equal paths and 5% for equal times, though a tenth were over about 20% off, and the worst 73%. The finer settings moved the mean transverse magnetoresistance at 100 T nm by a median 0.3% of itself and up to 20%, where it's over 0.001%. HSE06's k-mesh is twice as coarse as the others', and neither it nor the phonons' meshes were tested.", "lab_check": "Our Hall coefficients missed their lab check, which was fixed beforehand for equal paths. In 15 nonmagnetic compounds at room temperature, two of them silicides and none an aluminide, the main method's differed from the measured ones by a median 59%, with one sign wrong, and 5 of 14 elements' signs were wrong too. For equal times the compounds' differed by 57%, with no sign wrong. With the phonons' own scattering they differed by 39%, with no sign wrong, in the 14 that gave a value. Most of the measurements are of films or were read off figures, and three doubtful ones were left out. Other studies of three of our worst misses, which we looked for only afterwards, differ from those used by up to tenfold and lie nearer to ours, so these figures may overstate our errors up to twofold.", "doubts": ["Some of these results are doubtful; see the notes after them."], "with_the_phonons'_scattering": "Its phonons weren't calculated, so its stability is unchecked too.", "Hall_coefficient_at_295_K_for_assumed_scattering_1e-10_m3_C": {"r²SCAN": {"equal_mean_free_paths": {"field along a": 134.0, "field along c": -51.0, "mean": 72.3}, "equal_relaxation_times": {"field along a": -54.7, "field along c": -86.5, "mean": -65.3}}, "PBEsol": {"equal_mean_free_paths": {"field along a": 36.3, "field along c": 2.56, "mean": 25.1}, "equal_relaxation_times": {"field along a": -0.183, "field along c": -12.5, "mean": -4.28}}, "LAK": {"equal_mean_free_paths": {"field along a": 377.0, "field along c": -328.0, "mean": 142.0}, "equal_relaxation_times": {"field along a": 34.5, "field along c": -451.0, "mean": -127.0}}, "HSE06": {"equal_mean_free_paths": {"field along a": 195.0, "field along c": -82.3, "mean": 103.0}, "equal_relaxation_times": {"field along a": -81.8, "field along c": -138.0, "mean": -101.0}}, "r²SCAN with spin–orbit coupling": {"equal_mean_free_paths": {"field along a": 130.0, "field along c": -64.3, "mean": 65.1}, "equal_relaxation_times": {"field along a": -59.5, "field along c": -118.0, "mean": -78.9}}}, "its_mean_for_equal_paths": {"sign": "All 5 methods with a value have it positive, though they share that assumption.", "range_across_methods_1e-10_m3_C": 117.0, "as_percent_of_their_mean_size": 140.0, "equal_times_give_the_opposite_sign_in": ["r²SCAN", "PBEsol", "LAK", "HSE06", "r²SCAN with spin–orbit coupling"]}, "by_band_in_r²SCAN_for_equal_paths": {"about": "The bands near the Fermi level, upwards in energy, but for those with next to no part. Two that a screw axis sticks together on a face of the zone count as one.", "bands": [{"percent_of_the_conductivity": 1.1, "part_of_the_mean_Hall_coefficient_1e-10_m3_C": 9.68}, {"percent_of_the_conductivity": 58.4, "part_of_the_mean_Hall_coefficient_1e-10_m3_C": 153.0}, {"percent_of_the_conductivity": 40.5, "part_of_the_mean_Hall_coefficient_1e-10_m3_C": -90.7}, {"percent_of_the_conductivity": 0.0, "part_of_the_mean_Hall_coefficient_1e-10_m3_C": -0.212}]}, "magnetoresistance": {"about": "The rise of the resistivity in a field, in % and to no finer than 0.001, for equal paths. It depends only on the field times the path. A mean is over fields and currents along x, y and z. These values have no lab check.", "transverse_mean": {"r²SCAN": {"100 T nm": 4.0, "1000 T nm": 150.0}, "PBEsol": {"100 T nm": 3.1, "1000 T nm": 110.0}, "LAK": {"100 T nm": 5.9, "1000 T nm": 200.0}, "HSE06": {"100 T nm": 4.7, "1000 T nm": 180.0}, "r²SCAN with spin–orbit coupling": {"100 T nm": 3.9, "1000 T nm": 150.0}}, "longitudinal_mean": {"r²SCAN": {"100 T nm": 0.19, "1000 T nm": 1.4}, "PBEsol": {"100 T nm": 0.72, "1000 T nm": 7.2}, "LAK": {"100 T nm": 0.23, "1000 T nm": 1.4}, "HSE06": {"100 T nm": 0.2, "1000 T nm": 1.3}, "r²SCAN with spin–orbit coupling": {"100 T nm": 0.12, "1000 T nm": 0.93}}, "in_r²SCAN_at_100_T_nm": {"field along x": {"current along x": 0.23, "current along y": 5.4, "current along z": 2.7}, "field along y": {"current along x": 5.4, "current along y": 0.23, "current along z": 2.7}, "field along z": {"current along x": 4.0, "current along y": 4.0, "current along z": 0.12}}}, "Fermi_surface": {"r²SCAN": {"rho_lambda_1e-16_ohm_m2": {"along a": 165.0, "along c": 195.0, "mean": 174.0}, "mean_speed_1e5_m_s": 4.02, "ballistic_conductance_1e15_S_m2": {"(001)": 0.0385, "(100)": 0.041, "(110)": 0.0458, "(101)": 0.0428, "(111)": 0.0454}}, "PBEsol": {"rho_lambda_1e-16_ohm_m2": {"along a": 59.5, "along c": 99.4, "mean": 68.7}, "mean_speed_1e5_m_s": 4.66, "ballistic_conductance_1e15_S_m2": {"(001)": 0.0815, "(100)": 0.111, "(110)": 0.121, "(101)": 0.112, "(111)": 0.118}}, "LAK": {"rho_lambda_1e-16_ohm_m2": {"along a": 349.0, "along c": 529.0, "mean": 393.0}, "mean_speed_1e5_m_s": 3.12, "ballistic_conductance_1e15_S_m2": {"(001)": 0.0151, "(100)": 0.0192, "(110)": 0.021, "(101)": 0.0193, "(111)": 0.0205}}, "HSE06": {"rho_lambda_1e-16_ohm_m2": {"along a": 219.0, "along c": 256.0, "mean": 230.0}, "mean_speed_1e5_m_s": 3.99, "ballistic_conductance_1e15_S_m2": {"(001)": 0.0293, "(100)": 0.0311, "(110)": 0.0347, "(101)": 0.0324, "(111)": 0.0344}}, "r²SCAN with spin–orbit coupling": {"rho_lambda_1e-16_ohm_m2": {"along a": 164.0, "along c": 196.0, "mean": 173.0}, "mean_speed_1e5_m_s": 3.99, "ballistic_conductance_1e15_S_m2": {"(001)": 0.0384, "(100)": 0.0415, "(110)": 0.046, "(101)": 0.043, "(111)": 0.0456}}}, "at_0_K": {"Hall_coefficient_1e-10_m3_C": {"r²SCAN": {"equal_mean_free_paths": {"field along a": 162.0, "field along c": -50.0, "mean": 91.2}, "equal_relaxation_times": {"field along a": -47.5, "field along c": -71.4, "mean": -55.5}}, "PBEsol": {"equal_mean_free_paths": {"field along a": 40.4, "field along c": 8.87, "mean": 29.9}, "equal_relaxation_times": {"field along a": 3.74, "field along c": -9.72, "mean": -0.747}}, "LAK": {"equal_mean_free_paths": {"field along a": 911.0, "field along c": -245.0, "mean": 525.0}, "equal_relaxation_times": {"field along a": 137.0, "field along c": -730.0, "mean": -152.0}}, "HSE06": {"equal_mean_free_paths": {"field along a": 273.0, "field along c": -70.2, "mean": 159.0}, "equal_relaxation_times": {"field along a": -76.8, "field along c": -150.0, "mean": -101.0}}, "r²SCAN with spin–orbit coupling": {"equal_mean_free_paths": {"field along a": 154.0, "field along c": -78.8, "mean": 76.7}, "equal_relaxation_times": {"field along a": -54.2, "field along c": -126.0, "mean": -78.2}}}, "largest_change_of_a_component_with_finer_meshes_and_sheets_in_r²SCAN": {"equal_mean_free_paths": {"1e-10_m3_C": 0.44, "percent_of_the_largest_component": 0.3}, "equal_relaxation_times": {"1e-10_m3_C": 0.24, "percent_of_the_largest_component": 0.3}}}, "copper_calculated_likewise": {"Hall_coefficient_at_295_K_1e-10_m3_C": {"with_the_phonons'_scattering": {"r²SCAN": -0.399, "PBEsol": -0.389, "RPBE": -0.477}, "equal_mean_free_paths": {"r²SCAN": -0.357, "PBEsol": -0.358, "LAK": -0.35, "HSE06": -0.375}, "equal_relaxation_times": {"r²SCAN": -0.452, "PBEsol": -0.453, "LAK": -0.444, "HSE06": -0.472}}, "transverse_magnetoresistance_at_100_T_nm_percent": {"r²SCAN": 0.027, "PBEsol": 0.027, "LAK": 0.027, "HSE06": 0.028}}, "structure_in_r²SCAN": {"conventional_cell": {"lengths_A": [4.63, 4.63, 8.7391], "angles_deg": [90.0, 90.0, 90.0]}, "primitive_vectors_A": [[4.63, 0.0, 0.0], [0.0, 4.63, 0.0], [0.0, 0.0, 8.7391]], "fractional_sites": [["Ba", 0.0, 0.0, 0.0], ["Mg", 0.0, 0.5, 0.3193], ["Mg", 0.5, 0.0, 0.3193], ["Mg", 0.0, 0.5, 0.6807], ["Mg", 0.5, 0.0, 0.6807], ["Ge", 0.0, 0.0, 0.5], ["Ge", 0.5, 0.5, 0.1482], ["Ge", 0.5, 0.5, 0.8518]]}, "notes_on_the_results": {"doubts": ["In r²SCAN, LAK, HSE06 and r²SCAN with spin–orbit coupling its Fermi surface is small, so a slight shift of its bands or slight doping could change these values greatly.", "The mean Hall coefficient's sign depends on the scattering: r²SCAN's for equal paths is the opposite of that for equal times, and so may be wrong."]}, "run_times": ["r²SCAN relaxation of the crystal, with a search for lower electronic states, in our DFT code (8 atoms): 40 s on 32 vCPUs (AMD EPYC).", "r²SCAN Fermi sheets at 295 K, with their orbits in a magnetic field, in our DFT code (8 atoms): 50 s on 16 vCPUs (AMD EPYC).", "r²SCAN Fermi sheets at 0 K, with their orbits in a magnetic field, in our DFT code, 2 runs (8 atoms): 28 to 31 s each on 16 vCPUs (AMD EPYC, Intel Xeon).", "PBEsol Fermi sheets at 295 K, with their orbits in a magnetic field, in our DFT code (8 atoms): 57 s on 16 vCPUs (AMD EPYC).", "PBEsol Fermi sheets at 0 K, with their orbits in a magnetic field, in our DFT code (8 atoms): 25 s on 16 vCPUs (Intel Xeon).", "LAK Fermi sheets at 295 K, with their orbits in a magnetic field, in our DFT code (8 atoms): 33 s on 16 vCPUs (Intel Xeon).", "LAK Fermi sheets at 0 K, with their orbits in a magnetic field, in our DFT code (8 atoms): 15 s on 16 vCPUs (AMD EPYC).", "HSE06 Fermi sheets at 295 K, with their orbits in a magnetic field, in our DFT code (8 atoms): 132 s on 16 vCPUs (Intel Xeon).", "HSE06 Fermi sheets at 0 K, with their orbits in a magnetic field, in our DFT code (8 atoms): 33 s on 16 vCPUs (Intel Xeon).", "r²SCAN with spin–orbit coupling Fermi sheets at 295 K, with their orbits in a magnetic field, in our DFT code (8 atoms): 63 s on 16 vCPUs (AMD EPYC).", "r²SCAN with spin–orbit coupling Fermi sheets at 0 K, with their orbits in a magnetic field, in our DFT code (8 atoms): 36 s on 16 vCPUs (AMD EPYC)."]}